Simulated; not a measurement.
{"formula": "ScZr3Co4", "space_group": "Pmmm", "property": "relaxed structure and formation energy", "method": {"name": "r²SCAN", "program": "dft", "known_error": "On magnetic metals in our tests, it missed measured formation enthalpies by 0.08 eV per atom and volumes by 2% on average. Its competing phases and elements may have used any of our builds. Put on one zero, their energies agreed within 0.13 meV per atom in nine of ten, but about one magnetic run in fifty ended in another state."}, "notes": ["A learned potential took the relaxation's first steps, and DFT finished it. No distortion of lower symmetry was looked for, except any that an order of spins or orbitals brings, so the crystal may be unstable against one.", "The hull is built from a list of measured and predicted phases of these elements, in the same method. Most of those were relaxed by a learned potential and then loosely by DFT, which in a few left the potential's cell as it was.", "In our tests the cohesive energies of 22 transition metals missed by 0.4 eV per atom on average, and a compound carries its elements' errors in proportion.", "The states at the Fermi level are averaged over about 0.1 eV.", "A label such as Zr1 counts that element's sites, in the structure's order.", "The formation energy is relative to hcp Sc (ferromagnetic in r²SCAN, unlike the real metal; the moments lower that metal by about 40 meV per Sc atom), ω-Zr (lower in r²SCAN than its usual form) and ferromagnetic fcc Co (lower in r²SCAN than its usual form).", "Our list of phases has no other structure of this formula, so none was compared.", "r²SCAN puts the magnetic metals Cr, Fe and Co too low in energy beside many of their compounds, so one that has been made can seem unstable, most of all where that element is among its competing phases. In our tests, the formation energies of CoSb, Co₂P, Zr₂Co, HfCo₂, FeGe, FeSi and Cr₃Si lay about 0.1 to 0.2 eV per atom above measured ones, but those of Pt's alloys with Cr or Fe (CrPt₃, FePt, FePt₃ and Fe₃Pt) lay about as far below.", "r²SCAN can give a metal moments that are too large, or that the real one lacks, and can choose the wrong order."], "values": {"formation_energy_eV_per_atom": -0.333, "energy_above_hull_meV_per_atom": 1, "cohesive_energy_eV_per_atom": 5.33, "band_gap_eV": 0.0, "states_at_fermi_level_per_eV_per_atom": 0.48, "unenhanced_sommerfeld_coefficient_mJ_per_K2_per_mol_of_atoms": 1.14, "density_g_per_cm3": 7.05, "volume_Å3_per_atom": 16.31, "magnetic_order": "ferromagnetic", "kind_of_order_is_decided_in_this_method": true, "net_moment_μB_per_formula_unit": 3.18, "dimensions_of_bonding": 3, "is_polar": false, "nearest_neighbours_Å": {"Zr–Co": 2.73, "Sc–Co": 2.77}, "neighbours": {"Sc": "8 Co (4 at 2.77 and 4 at 2.80 Å), 4 Zr at 3.17 Å and 2 Sc at 3.19 Å", "Zr1": "8 Co (4 at 2.74 and 4 at 2.77 Å) and 6 Zr (2 at 3.19 and 4 at 3.22 Å)", "Zr2": "8 Co (2 at 2.73, 4 at 2.77 and 2 at 2.80 Å), 2 Sc at 3.17 Å and 4 Zr (2 at 3.19 and 2 at 3.22 Å)", "Co1": "4 Zr at 2.73 Å, 4 Sc at 2.77 Å and 6 Co (2 at 3.19 and 4 at 3.22 Å)", "Co2": "8 Zr (4 at 2.77 and 4 at 2.80 Å) and 6 Co (4 at 3.17 and 2 at 3.19 Å)", "Co3": "6 Zr (2 at 2.74 and 4 at 2.77 Å), 2 Sc at 2.80 Å and 6 Co (2 at 3.17, 2 at 3.19 and 2 at 3.22 Å)"}, "lowest_mixture_of_other_formulas": [{"formula": "ScZr2Co3", "space_group": "P-3m1", "share_of_atoms": 0.75, "formation_energy_eV_per_atom": -0.339, "structure_is_from": "Alexandria"}, {"formula": "ZrCo", "space_group": "Pm-3m", "share_of_atoms": 0.25, "formation_energy_eV_per_atom": -0.318, "structure_is_from": "the Materials Project"}], "energy_above_that_mixture_meV_per_atom": 1}, "structure": {"cell": {"a": 3.194, "b": 4.519, "c": 9.041}, "sites": [["Sc", "1a", 0, 0, 0], ["Zr", "1c", 0, 0, 0.5], ["Zr", "2r", 0, 0.5, 0.2455], ["Co", "1f", 0.5, 0.5, 0], ["Co", "1h", 0.5, 0.5, 0.5], ["Co", "2s", 0.5, 0, 0.2543]], "relaxed_in": "r²SCAN", "before_relaxation": {"source": "a calculated one from the Alexandria database", "space_group": "Pmmm", "cell": {"a": 3.165, "b": 4.504, "c": 9.009}, "sites": [["Sc", "1a", 0, 0, 0], ["Zr", "1c", 0, 0, 0.5], ["Zr", "2r", 0, 0.5, 0.2455], ["Co", "1f", 0.5, 0.5, 0], ["Co", "1h", 0.5, 0.5, 0.5], ["Co", "2s", 0.5, 0, 0.2535]]}}, "run_times": {"relaxation_and_ground_state": ["The learned potential PET-OMat, first guess at the structure, which DFT may not use (8 atoms): 11 s on 4 vCPUs (AMD EPYC).", "r²SCAN single point, 11 runs (8 atoms): from 7 s (240 k-points, light settings) to 52 s (240 k-points, spin-polarised, light settings) on 4 vCPUs, summing to 4.1 min.", "r²SCAN single point, 17 runs (spin-polarised): from 10 s (8 atoms, 640 k-points) to 46 s (16 atoms, 128 k-points, light settings) on 16 vCPUs, summing to 4.8 min.", "r²SCAN relaxation, 4 runs (spin-polarised): from 10 s (8 atoms, 288 k-points, 5 steps) to 74 s (16 atoms, 144 k-points, 5 steps) on 16 vCPUs, summing to 2.2 min.", "r²SCAN single point (16 atoms, 120 k-points, spin-polarised, light settings): 3.1 min on 16 vCPUs (Intel Xeon).", "r²SCAN single point with band energies (8 atoms, 640 k-points, bands at 296 k-points, spin-polarised): 18 s on 16 vCPUs (Intel Xeon).", "Together these used 3.1 vCPU-hours."]}}